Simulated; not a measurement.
{"material": "Im-3m W(110) on Pmmn Cu₃Al(100)", "family": "joints between two conductors", "design": {"substrate": "Cu3Al", "film": "W", "fit": 1}, "method": "One abrupt interface between two stoichiometric slabs in vacuum, at 0 K, with the film strained to the substrate. Indices are on the axes of each space group's standard setting. Each crystal was relaxed beforehand in r²SCAN+rVV10 in VASP. The learned potential PET-MAD ranked its faces and endings, and with D3 chose the arrangement, and but for magnetic metals and some other magnets set the film's thinning and inner displacements and each slab's far face, which DFT holds as they are. r²SCAN+rVV10 in our DFT code (PAW, 480 eV, dipole correction) relaxed up to 6 Å on each side of the interface, and the same atoms of each slab alone, for up to three pairs of endings. The values are those of the pair with the highest work of separation less the cost of its two cuts, which is the potential's less what the bare slabs gain in DFT.", "check_against_measurements": {"summary": "The works were compared with published values for 30 pairs. The 6 pairs of solid elements, whose values rest on estimated surface energies, were 0.27 J/m² off (root mean square), but the 24 of a metal on a carbide, nitride or boride, mostly measured as liquid drops and then raised by 28% (the median by which the solid metals' calculated surface energies exceed their liquids' measured surface tensions), were 1.3 J/m² too high on average, and their differences hardly beat predicting none (1.15 against 1.26 J/m²). The work functions of 41 faces, nearly all of elements, were 0.31 eV off, and 0.11 eV too low on average. Works between other compounds, and the distance, are unchecked. About a fifth of the library was added after this comparison: most of its magnets, ordered alloys and semimetals, every crystal of over 24 atoms, and those with Pr, Nd or a noble gas.", "properties": {"work of separation": {"bar": "missed, with an error in a change of 1.18 J/m², against a bar of 0.45 and 1.44 for predicting no change", "least_change_taken_as_resolved": "1.45 J/m²"}, "contact potential": {"bar": "missed, with an error in a change of 0.41 eV, against a bar of 0.30 and 0.82 for predicting no change", "least_change_taken_as_resolved": "0.45 eV"}}}, "warnings": ["Nothing tests how far the two crystals would react in time, or whether this interface could be grown. Other faces, endings or oxygen contents can give very different values."], "substrate": {"formula": "Cu3Al", "space_group": "Pmmn", "lattice_lengths_A": [4.175, 5.096, 4.498], "face": "(100)", "cells_in_the_ending": 1, "outer_planes_before_relaxing": "Cu₃Al, Cu₃Al at 2.1 Å", "on_the_relaxed_bare_face": "each element's outermost atom lies at a depth of 0.0 Å for Al and 0.1 Å for Cu", "bare_work_function_eV": 4.92}, "film": {"formula": "W", "space_group": "Im-3m", "lattice_lengths_A": [3.159, 3.159, 3.159], "face": "(110)", "cells_in_the_ending": 1, "outer_planes_before_relaxing": "W, W at 2.2 Å", "note": "The lattice lengths are the unstrained crystal's, and the bare levels the strained film's.", "bare_work_function_eV": 5.07}, "fit": "10 cells of W(110) on 3 of Cu₃Al(100), with [3-31] along [01-1], in 68.8 Å² and 132 atoms; the film is strained by −1.2% and −1.3% in the plane and +1.1% along its normal", "values": {"work_of_separation_J_per_m2": 4.14, "shortest_distance_across_A": 2.49, "contact_potential_eV": 0.14}, "standard_errors": {}, "definitions": {"work_of_separation_J_per_m2": "The energy to part the interface into two relaxed slabs, with the film still strained.", "shortest_distance_across_A": "The shortest distance between an atom of the substrate and one of the film.", "contact_potential_eV": "The film's work function less the substrate's, on the bare faces that join."}, "search": ["the learned potential PET-MAD, with D3's dispersion, relaxed 32 placings, and has a work of separation of 4.46 J/m² for this one", "Cu₃Al ends, before relaxing and in one cell of its face, in Cu₃Al, Cu₃Al at 2.1 Å"], "other_endings": [], "bonding": "shortest distance across 2.49 Å (W–Cu, the film's atom first); contacts within 1.17 times their covalent radii and 0.7 Å of both atoms' shortest: W–Cu 33.4 per nm² at 2.49–3.11 Å, W–Al 13.1 per nm² at 2.59–3.13 Å", "structure": {"cell_A": [[4.498, 5.096, 0.0], [-8.996, 5.096, 0.0], [0.0, 0.0, 38.4]], "symbols": "Cu Cu Cu Al Cu Cu Cu Al Cu Cu Cu Al Cu Cu Cu Al Cu Cu Cu Al Cu Cu Cu Al Cu Cu Cu Al Cu Cu Cu Al Cu Cu Cu Al Cu Cu Cu Al Cu Cu Cu Al Cu Cu Cu Al Cu Cu Cu Al Cu Cu Cu Al Cu Cu Cu Al Cu Cu Cu Al Cu Cu Cu Al Cu Cu Cu Al W W W W W W W W W W W W W W W W W W W W W W W W W W W W W W W W W W W W W W W W W W W W W W W W W W W W W W W W W W W W", "substrate_atoms": 72, "positions_from_the_learned_potential_A": [[-0.75, 5.09, 7.32], [-2.99, 8.92, 7.32], [-2.99, 6.37, 7.32], [-0.74, 7.64, 7.23], [-3.78, 7.64, 9.4], [-6.02, 3.81, 9.39], [-1.52, 6.38, 9.39], [-3.76, 5.1, 9.38], [-0.75, 5.1, 11.46], [-2.99, 8.92, 11.46], [-2.99, 6.37, 11.46], [-0.76, 7.64, 11.46], [-3.77, 7.64, 13.53], [-6.02, 3.82, 13.54], [-1.53, 6.39, 13.53], [-3.75, 5.08, 13.53], [-0.79, 5.14, 15.58], [-2.98, 8.89, 15.63], [-3.05, 6.36, 15.58], [-0.73, 7.67, 15.63], [-3.87, 7.62, 17.68], [-6.05, 3.95, 17.74], [-1.69, 6.59, 17.63], [-3.65, 4.9, 17.67], [-5.24, 5.09, 7.32], [1.5, 3.82, 7.32], [-7.49, 6.37, 7.32], [-5.24, 7.64, 7.23], [0.72, 2.55, 9.4], [2.98, 3.81, 9.39], [-6.02, 6.38, 9.39], [-8.26, 5.1, 9.38], [-5.25, 5.1, 11.46], [1.5, 3.82, 11.46], [-7.49, 6.37, 11.46], [-5.25, 7.64, 11.46], [0.74, 2.54, 13.53], [2.97, 3.83, 13.53], [-6.01, 6.37, 13.53], [-8.26, 5.09, 13.54], [-5.23, 5.1, 15.61], [1.46, 3.8, 15.59], [-7.46, 6.32, 15.61], [-5.28, 7.69, 15.58], [0.87, 2.35, 17.72], [2.83, 4.03, 17.64], [-5.88, 6.43, 17.65], [-8.29, 4.98, 17.74], [3.75, 5.09, 7.32], [-2.99, 3.82, 7.32], [1.51, 6.37, 7.32], [-0.74, 2.55, 7.23], [-3.78, 2.55, 9.4], [-1.52, 3.81, 9.39], [-1.52, 1.28, 9.39], [0.73, 5.1, 9.38], [3.75, 5.1, 11.46], [-2.99, 3.82, 11.46], [1.5, 6.37, 11.46], [-0.76, 2.55, 11.46], [-3.76, 2.54, 13.54], [-1.51, 3.82, 13.53], [-1.52, 1.28, 13.54], [0.73, 5.1, 13.53], [3.76, 5.13, 15.61], [-2.97, 3.77, 15.6], [1.52, 6.35, 15.64], [-0.71, 2.54, 15.61], [-3.81, 2.43, 17.81], [-1.4, 3.86, 17.63], [-1.54, 1.42, 17.76], [0.61, 5.08, 17.65], [-5.78, 4.62, 31.17], [-4.88, 3.35, 29.0], [-5.78, 4.62, 26.75], [-4.88, 3.35, 24.49], [-5.78, 4.62, 22.25], [-4.88, 3.36, 20.02], [-4.88, 7.17, 31.17], [-3.98, 5.89, 29.0], [-4.88, 7.17, 26.75], [-3.98, 5.9, 24.49], [-4.89, 7.17, 22.23], [-4.01, 5.96, 20.0], [-3.98, 9.71, 31.17], [-3.08, 8.44, 29.0], [-3.98, 9.72, 26.75], [-3.08, 8.44, 24.49], [-3.98, 9.72, 22.24], [-3.04, 8.45, 20.02], [1.42, 2.07, 31.17], [-6.68, 5.89, 29.0], [1.41, 2.07, 26.75], [-6.68, 5.9, 24.49], [1.41, 2.08, 22.24], [-6.74, 5.89, 20.01], [2.32, 4.62, 31.17], [-5.78, 8.44, 29.0], [2.31, 4.62, 26.75], [-5.78, 8.44, 24.49], [2.32, 4.61, 22.25], [-5.73, 8.38, 19.98], [-1.28, 2.07, 31.17], [-0.38, 0.8, 29.0], [-1.29, 2.07, 26.75], [-0.38, 0.8, 24.49], [-1.28, 2.07, 22.23], [-0.39, 0.8, 20.02], [-0.38, 4.62, 31.17], [0.52, 3.35, 29.0], [-0.39, 4.62, 26.75], [0.51, 3.35, 24.49], [-0.39, 4.62, 22.22], [0.5, 3.4, 19.98], [0.52, 7.17, 31.17], [1.42, 5.89, 29.0], [0.51, 7.17, 26.75], [1.41, 5.89, 24.49], [0.51, 7.17, 22.24], [1.45, 5.89, 20.02], [-3.08, 4.62, 31.17], [-2.18, 3.35, 29.0], [-3.08, 4.62, 26.75], [-2.18, 3.35, 24.49], [-3.08, 4.62, 22.24], [-2.23, 3.35, 20.0], [-2.18, 7.17, 31.17], [-1.28, 5.89, 29.0], [-2.18, 7.17, 26.75], [-1.28, 5.89, 24.49], [-2.18, 7.16, 22.23], [-1.24, 5.84, 19.97]], "relaxed_positions_A": [[-0.75, 5.09, 7.32], [-2.99, 8.92, 7.32], [-2.99, 6.37, 7.32], [-0.74, 7.64, 7.23], [-3.78, 7.64, 9.4], [-6.02, 3.81, 9.39], [-1.52, 6.38, 9.39], [-3.76, 5.1, 9.38], [-0.75, 5.1, 11.46], [-2.99, 8.92, 11.46], [-2.99, 6.37, 11.46], [-0.76, 7.64, 11.46], [-3.78, 7.64, 13.53], [-6.04, 3.82, 13.55], [-1.55, 6.39, 13.54], [-3.77, 5.08, 13.55], [-0.79, 5.13, 15.6], [-2.97, 8.88, 15.67], [-3.04, 6.34, 15.61], [-0.71, 7.67, 15.64], [-3.86, 7.59, 17.73], [-6.07, 3.9, 17.78], [-1.67, 6.54, 17.63], [-3.67, 4.89, 17.72], [-5.24, 5.09, 7.32], [1.5, 3.82, 7.32], [-7.49, 6.37, 7.32], [-5.24, 7.64, 7.23], [0.72, 2.55, 9.4], [2.98, 3.81, 9.39], [-6.02, 6.38, 9.39], [-8.26, 5.1, 9.38], [-5.25, 5.1, 11.46], [1.5, 3.82, 11.46], [-7.49, 6.37, 11.46], [-5.25, 7.64, 11.46], [0.74, 2.53, 13.54], [2.95, 3.84, 13.53], [-6.03, 6.38, 13.54], [-8.28, 5.08, 13.56], [-5.23, 5.09, 15.63], [1.47, 3.8, 15.61], [-7.45, 6.31, 15.65], [-5.26, 7.69, 15.59], [0.84, 2.36, 17.76], [2.84, 3.97, 17.64], [-5.89, 6.4, 17.68], [-8.3, 4.98, 17.78], [3.75, 5.09, 7.32], [-2.99, 3.82, 7.32], [1.51, 6.37, 7.32], [-0.74, 2.55, 7.23], [-3.78, 2.55, 9.4], [-1.52, 3.81, 9.39], [-1.52, 1.28, 9.39], [0.73, 5.1, 9.38], [3.75, 5.1, 11.46], [-2.99, 3.82, 11.46], [1.5, 6.37, 11.46], [-0.76, 2.55, 11.46], [-3.76, 2.54, 13.55], [-1.53, 3.82, 13.54], [-1.54, 1.29, 13.55], [0.71, 5.1, 13.55], [3.76, 5.13, 15.64], [-2.95, 3.76, 15.64], [1.52, 6.33, 15.66], [-0.71, 2.53, 15.62], [-3.81, 2.43, 17.86], [-1.41, 3.84, 17.67], [-1.56, 1.37, 17.79], [0.62, 5.06, 17.68], [-5.78, 4.64, 31.22], [-4.88, 3.37, 29.04], [-5.78, 4.64, 26.8], [-4.88, 3.37, 24.54], [-5.78, 4.65, 22.29], [-4.88, 3.38, 20.06], [-4.88, 7.19, 31.22], [-3.98, 5.91, 29.04], [-4.88, 7.19, 26.8], [-3.98, 5.92, 24.54], [-4.88, 7.19, 22.28], [-4.02, 5.98, 20.05], [-3.98, 9.73, 31.22], [-3.08, 8.46, 29.04], [-3.98, 9.74, 26.8], [-3.08, 8.46, 24.54], [-3.99, 9.74, 22.29], [-3.06, 8.48, 20.05], [1.42, 2.09, 31.22], [-6.68, 5.91, 29.04], [1.42, 2.09, 26.8], [-6.68, 5.92, 24.54], [1.41, 2.1, 22.28], [-6.72, 5.9, 20.04], [2.32, 4.64, 31.22], [-5.78, 8.46, 29.04], [2.31, 4.64, 26.8], [-5.78, 8.46, 24.54], [2.32, 4.63, 22.29], [-5.75, 8.41, 20.01], [-1.28, 2.09, 31.22], [-0.38, 0.82, 29.04], [-1.28, 2.09, 26.8], [-0.38, 0.82, 24.54], [-1.28, 2.1, 22.28], [-0.39, 0.83, 20.06], [-0.38, 4.64, 31.22], [0.52, 3.37, 29.04], [-0.38, 4.64, 26.8], [0.51, 3.37, 24.54], [-0.39, 4.64, 22.27], [0.5, 3.41, 20.02], [0.52, 7.19, 31.22], [1.42, 5.91, 29.04], [0.52, 7.19, 26.8], [1.42, 5.92, 24.54], [0.51, 7.19, 22.29], [1.43, 5.93, 20.07], [-3.08, 4.64, 31.22], [-2.18, 3.37, 29.04], [-3.08, 4.64, 26.8], [-2.18, 3.37, 24.54], [-3.08, 4.64, 22.28], [-2.21, 3.36, 20.03], [-2.18, 7.19, 31.22], [-1.28, 5.91, 29.04], [-2.18, 7.19, 26.8], [-1.28, 5.92, 24.54], [-2.18, 7.19, 22.27], [-1.26, 5.87, 20.0]], "largest_force_eV_per_A": 0.047}, "run_times": ["structure search with the learned potential PET-MAD and D3 (132 atoms): 175 s on 16 vCPUs (AMD EPYC).", "r²SCAN+rVV10 relaxation of a slab in our DFT code, 3 runs (60 to 132 atoms): 122 to 483 s each on 16 vCPUs (Intel Xeon).", "r²SCAN+rVV10 single point of a slab in our DFT code (132 atoms): 321 s on 60 vCPUs (Intel Xeon).", "r²SCAN+rVV10 single point of a slab in our DFT code, 2 runs (60 to 72 atoms): 126 to 380 s each on 16 vCPUs (Intel Xeon)."]}